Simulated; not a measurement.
{"formula": "PdPt5P", "space_group": "P4/mmm", "property": "Bader charges", "method": {"name": "r²SCAN, with Bader's analysis of the density", "program": "our DFT code", "known_error": "In our tests on over 100 crystals, our DFT code's and VASP's mean charges of an element differed by 0.01 e in the median, and by about 0.3 e at most, in perchlorates, where our DFT code's match a calculation with all the electrons."}, "notes": ["A Bader charge is not an oxidation state: in a salt it's usually smaller, and in an alloy it also counts how the atoms share the space.", "Our own script averages the atoms' charges, and gives any maximum of the density on a bond between two like atoms of a non-metal or metalloid to those atoms.", "Electrons between the atoms, as in an electride, count as an atom's unless the density has a maximum there.", "The values leave out spin–orbit coupling."], "values": {"mean_charges_e": {"Pd": 0.11, "Pt": -0.11, "P": 0.45}, "mean_basin_volumes_Å3": {"Pd": 14.2, "Pt": 16.4, "P": 10.3}}, "structure": {"cell": {"a": 3.898, "c": 7.026}, "sites": [["Pd", "1a", 0, 0, 0], ["Pt", "1c", 0.5, 0.5, 0], ["Pt", "4i", 0, 0.5, 0.2968], ["P", "1b", 0, 0, 0.5]], "relaxed_in": "r²SCAN", "starting_structure": "a calculated one from the Alexandria database"}, "ground_state": {"method": "r²SCAN", "program": "our DFT code", "energy_above_hull_meV_per_atom": 23, "magnetic_order": "none"}, "run_times": {"this_property": ["Our DFT code, r²SCAN single point with Bader charges (7 atoms, 810 k-points): 15 s on 4 vCPUs (AMD EPYC)."]}}